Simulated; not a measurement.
{"property": "core-level binding energies and their shifts (XPS)", "surface": "amorphous SiO₂ with 4.1 F per nm²", "species": "Mo(NMe2)4 (tetrakis(dimethylamido)molybdenum), after a reaction on the surface. 1 of its N is bonded to 1 Si of the surface; its Mo is bonded to 2 O of the surface. It has gone into one of the slab's bonds. Within the slab 1 Si–O bond opened.", "structure_from": "r²SCAN+rVV10 in our DFT code relaxed it, after a search with a learned potential. That search was for the whole adsorbate and met this product on the way, so other products may lie lower, and the barrier to it wasn't calculated. In that functional it lies at -0.91 eV from the clean slab and the free adsorbate.", "series": ["Core levels of the products of the adsorption of compounds of Mo on amorphous SiO₂ with 4.1 F per nm², changing the ligands", "Core levels of the products of the adsorption of Mo(NMe2)4 on amorphous SiO₂, changing how the surface is ended"], "slab": "The slab was cut from a glass that the learned potential PET-MAD-S 1.6 quenched from the melt, and that r²SCAN+rVV10 relaxed to zero stress. Its lower part is held, and the cut bonds there are capped with H or OH. That potential chose which silanols to condense, and annealed the top, and r²SCAN+rVV10 then chose among several forms. F took the place of every silanol's OH, and one Si bears two. Here its cell has 54 O, 29 Si, 30 H, 6 F, Mo, 8 C and 4 N in all, on 1.45 nm², which makes 0.69 of the added species per nm². This is one patch of 1.5 nm² of one glass, whose sites differ from each other and from other patches'. It has strained small rings, and hollows about 5 Å deep. Its highest filled level lies at its back. The clean face is metastable, as a rearranged form of a slab of 95 atoms lies about 1.6 eV lower in r²SCAN+rVV10.", "definition": "A binding energy is the energy that takes one electron out of that atom's core shell, with the other electrons relaxed and the nuclei held, as in the main line of an X-ray photoelectron spectrum (XPS). It counts from the clean face's vacuum level, with the substrate's own lines held where they are on the clean face, as spectra are aligned in practice. A measured spectrum counts from the sample's Fermi level, and so lies several eV lower, so it's the distances between the lines here, the substrate's included, that compare with one. A shift is this line less the other, so that a positive one is a higher binding energy. Its initial-state part is the change in the depth of the shell's Kohn–Sham level without a hole, and its final-state part is the rest, which is negative where the hole is better screened. Satellites, multiplets and vibrations are left out.", "method": "Plane-wave PAW DFT in VASP 6.6.1, in r²SCAN, HSE06 and PBEsol, all on that one structure, with a cutoff of 450 eV, real-space projectors, Gaussian smearing of 0.05 eV, the Γ point, and the Coulomb kernel cut off across the vacuum. The PAW files are O, Si_GW, H, F, Mo_sv, C and N_GW. Each energy is the difference of two self-consistent total energies, with and without the hole (ΔSCF). The hole is spherical and has no spin, and the rest of the core is frozen. The runs have no spin. The electron leaves the slab. Our own classical correction turns the thin slab, with a hole in every cell, into a thick solid with one hole. It treats the hole as a charge in a layered dielectric (after Komsa and Pasquarello, Phys. Rev. Lett. 110, 095505, 2013), whose permittivity is the slab's own answer to a field in r²SCAN. With a hole the bands' fillings are held, with few or no empty bands, so VASP's warnings of too few bands and of their order are expected. The energy is minimised until a step gains under 3 meV, or for at most 16 steps (twice, if those still gain over 30), in PBEsol from the ground state's orbitals, and then in each other functional from the last one's. That aims at the state which grows out of the ground state, though where the hole pulls an empty level down, electrons can drift into it. Charges are Bader's, from critic2, and count the hole's own. They're only a rough guide to a shift, since a hole makes its atom's basin swell, and the border between two atoms of one element moves easily. So a species' gain of Bader electrons overstates what the hole draws from the slab, most of all where its atom is bonded to the surface. A bond here is a distance within about 0.4 Å of the sum of two covalent radii.", "scale": "", "known_errors": "Our lab check was on OH, water and small molecules on oxides, half of them on TiO₂. r²SCAN missed 14 measured shifts between two lines of one element in one sample by 0.30 eV on average, or 11% of their mean size (HSE06 by 0.31 eV and PBEsol by 0.29 eV), and by 1.1 at most, and had the right sign in 14 of the 14 of 0.2 eV or more. It missed 4 distances between lines of unlike elements by 0.34 eV on average, or 0.16% (HSE06 by 0.26 eV and PBEsol by 0.53 eV), and by 0.5 at most. That met our own marks. It had no case like this one, with such a species on this sort of substrate, so these values' errors may be larger. A transition metal's own line in a compound is less sure: r²SCAN missed 6 measured shifts of Ti, Cr, Fe and Co between gases by 0.45 eV on average, or 18% (HSE06 by 0.30 eV). The scale of Mo is set in a metallic crystal, and carries over to other materials less well. On such scales r²SCAN's binding energies of gases were off from measurements by -0.1 to +0.1 eV for Sn, -1.2 to -0.3 eV for Ti, -1.1 to -0.3 eV for Cr, +0.3 to +0.4 eV for Fe and +0.2 to +0.9 eV for Co (at most 0.3%), and no other element was tested. A distance between such a line and another element's has that error too, and shifts between like compounds should be surer. On the molecules by which we chose the PAW files, r²SCAN's shifts differed on average from those of all-electron PySCF, whose whole core relaxes, by 0.17 eV for Mo (3%; 4 molecules; 0.04 eV in the final-state part alone), 0.04 eV for N (1%; 8 molecules; 0.02 eV in the final-state part alone), 0.05 eV for C (1%; 10 molecules; 0.03 eV in the final-state part alone), 0.18 eV for Si (7%; 6 molecules; 0.11 eV in the final-state part alone) and 0.03 eV for O (2%; 8 molecules; 0.05 eV in the final-state part alone). In tests on a few insulators and semiconductors, a line moved by 0.03 eV on average and 0.16 at most with the holes twice as far apart, at the same coverage (21 holes, in PBEsol); by 0.03 eV on average and 0.10 at most with a thicker slab (9 holes, in PBEsol); by 0.01 eV on average and 0.08 at most with a finer k-mesh (15 holes, in PBEsol); by 0.03 eV on average and 0.13 at most with a cutoff of 600 eV and exact projectors (9 holes, in r²SCAN). Between our thin slabs of one compound, the distance of the substrate's own lines from each other varies by up to about 0.4 eV (0.7 in SrTiO₃). No shift of a surface species from a free molecule was checked against measurements, and such a one also has the error of the face's vacuum level. The lines are for this coverage, and include the field of the species in the other cells. In three PBEsol tests outside metals, a quarter of the coverage moved a line by 0.14 to 0.37 eV, or 14 to 27% of the species' change to the vacuum level. A line also depends on its structure: bonds 0.02 Å shorter moved one molecule's Hf 4f by 0.22 eV.", "substrate": {"about": "Its own lines are of a hole on one atom near the clean slab's middle, which is only 5 Å under its outermost atoms, moved by their initial-state shifts to the mean of that element's atoms there.", "binding_energy_eV": {"Si 2p3/2": {"r²SCAN": 109.51, "HSE06": 109.57, "PBEsol": 109.25}, "O 1s": {"r²SCAN": 538.8, "HSE06": 538.8, "PBEsol": 538.77}}, "standard_deviation_of_those_atoms'_levels_in_r²SCAN_eV": {"Si": 0.17, "O": 0.17}, "electronic_permittivity_in_the_slab's_middle_in_r²SCAN": 2.3, "change_of_the_vacuum_level_from_the_clean_face's_in_r²SCAN_eV": -0.68}, "lines": [{"line": "Mo 3d5/2", "atom": "Mo1", "which_is": "Mo in C8H24MoN4, bonded to 4 N, and to 2 O of the surface", "atoms_like_it_with_itself": 1, "bond_lengths_ang": {"N": [1.93, 1.95, 1.96, 2.45], "surface O": [2.14, 2.57]}, "height_over_the_clean_face's_outermost_heavy_atom_ang": 0.3, "binding_energy_eV": {"r²SCAN": 234.12, "HSE06": 234.66, "PBEsol": 233.85}, "shifts": [{"from": "free Mo(NMe2)4's Mo bonded to 4 N", "eV": {"r²SCAN": 0.63, "HSE06": 0.64, "PBEsol": 0.58}, "initial-state_part_in_r²SCAN_eV": 1.37, "final-state_part_in_r²SCAN_eV": -0.74}], "in_r²SCAN": {"bader_charge_without_and_with_the_hole_e": [1.89, 1.69], "species'_gain_of_bader_electrons_with_the_hole": 0.16, "correction_for_the_hole's_images_already_included_eV": 2.41}}, {"line": "N 1s", "atom": "N2", "which_is": "N in C8H24MoN4, bonded to 2 C and Mo, and to Si of the surface", "atoms_like_it_with_itself": 1, "bond_lengths_ang": {"C": [1.48, 1.48], "Mo": [2.45], "surface Si": [1.74]}, "height_over_the_clean_face's_outermost_heavy_atom_ang": 0.3, "binding_energy_eV": {"r²SCAN": 405.03, "HSE06": 405.2, "PBEsol": 405.12}, "shifts": [{"from": "free Mo(NMe2)4's N bonded to 2 C and Mo", "eV": {"r²SCAN": 1.96, "HSE06": 2.05, "PBEsol": 1.86}, "initial-state_part_in_r²SCAN_eV": 2.12, "final-state_part_in_r²SCAN_eV": -0.16}], "in_r²SCAN": {"bader_charge_without_and_with_the_hole_e": [-1.54, -1.34], "species'_gain_of_bader_electrons_with_the_hole": 0.15, "correction_for_the_hole's_images_already_included_eV": 2.37}}, {"line": "C 1s", "atom": "C3", "which_is": "C in C8H24MoN4, bonded to 3 H and N", "atoms_like_it_with_itself": 8, "bond_lengths_ang": {"H": [1.09, 1.1, 1.1], "N": [1.45]}, "height_over_the_clean_face's_outermost_heavy_atom_ang": 2.6, "binding_energy_eV": {"r²SCAN": 290.59, "HSE06": 290.63, "PBEsol": 290.57}, "shifts": [{"from": "free Mo(NMe2)4's C bonded to 3 H and N", "eV": {"r²SCAN": 0.02, "HSE06": -0.01, "PBEsol": 0.03}, "initial-state_part_in_r²SCAN_eV": 0.58, "final-state_part_in_r²SCAN_eV": -0.56}], "in_r²SCAN": {"bader_charge_without_and_with_the_hole_e": [0.39, -0.73], "species'_gain_of_bader_electrons_with_the_hole": 0.09, "range_of_the_like_atoms'_initial-state_shifts_from_this_one_eV": [-0.18, 0.78], "correction_for_the_hole's_images_already_included_eV": 2.53}}, {"line": "N 1s", "atom": "N4", "which_is": "N in C8H24MoN4, bonded to 2 C and Mo", "atoms_like_it_with_itself": 3, "bond_lengths_ang": {"C": [1.45, 1.46], "Mo": [1.95]}, "height_over_the_clean_face's_outermost_heavy_atom_ang": 0.7, "binding_energy_eV": {"r²SCAN": 403.13, "HSE06": 403.18, "PBEsol": 403.34}, "shifts": [{"from": "free Mo(NMe2)4's N bonded to 2 C and Mo", "eV": {"r²SCAN": 0.06, "HSE06": 0.03, "PBEsol": 0.08}, "initial-state_part_in_r²SCAN_eV": 0.81, "final-state_part_in_r²SCAN_eV": -0.75}], "in_r²SCAN": {"bader_charge_without_and_with_the_hole_e": [-1.1, -1.15], "species'_gain_of_bader_electrons_with_the_hole": 0.12, "range_of_the_like_atoms'_initial-state_shifts_from_this_one_eV": [-0.11, 0.21], "correction_for_the_hole's_images_already_included_eV": 2.41}}, {"line": "Si 2p3/2", "atom": "Si5", "which_is": "surface Si bonded to 3 O, and to N of the species", "atoms_like_it_with_itself": 1, "bond_lengths_ang": {"O": [1.61, 1.63, 1.66], "species N": [1.74]}, "height_over_the_clean_face's_outermost_heavy_atom_ang": -1.4, "binding_energy_eV": {"r²SCAN": 109.02, "HSE06": 109.17, "PBEsol": 108.71}, "shifts": [{"from": "the substrate's own line", "eV": {"r²SCAN": -0.49, "HSE06": -0.4, "PBEsol": -0.54}, "initial-state_part_in_r²SCAN_eV": -0.07, "final-state_part_in_r²SCAN_eV": -0.42}], "in_r²SCAN": {"bader_charge_without_and_with_the_hole_e": [3.18, 3.3], "correction_for_the_hole's_images_already_included_eV": 2.29}}, {"line": "O 1s", "atom": "O6", "which_is": "surface O bonded to Si, and to Mo of the species", "atoms_like_it_with_itself": 1, "bond_lengths_ang": {"Si": [1.55], "species Mo": [2.14]}, "height_over_the_clean_face's_outermost_heavy_atom_ang": -0.4, "binding_energy_eV": {"r²SCAN": 535.75, "HSE06": 535.73, "PBEsol": 535.85}, "shifts": [{"from": "the substrate's own line", "eV": {"r²SCAN": -3.05, "HSE06": -3.07, "PBEsol": -2.93}, "initial-state_part_in_r²SCAN_eV": -2.33, "final-state_part_in_r²SCAN_eV": -0.72}], "in_r²SCAN": {"bader_charge_without_and_with_the_hole_e": [-1.51, -0.86], "correction_for_the_hole's_images_already_included_eV": 2.32}}, {"line": "O 1s", "atom": "O7", "which_is": "surface O bonded to 2 Si, and to Mo of the species", "atoms_like_it_with_itself": 1, "bond_lengths_ang": {"Si": [1.66, 1.67], "species Mo": [2.57]}, "height_over_the_clean_face's_outermost_heavy_atom_ang": -2.0, "binding_energy_eV": {"r²SCAN": 538.61, "HSE06": 538.66, "PBEsol": 538.52}, "shifts": [{"from": "the substrate's own line", "eV": {"r²SCAN": -0.19, "HSE06": -0.15, "PBEsol": -0.26}, "initial-state_part_in_r²SCAN_eV": 0.37, "final-state_part_in_r²SCAN_eV": -0.56}], "in_r²SCAN": {"bader_charge_without_and_with_the_hole_e": [-1.62, -0.94], "correction_for_the_hole's_images_already_included_eV": 2.26}}], "agreement_of_the_functionals": {"shifts_whose_sign_they_agree_on": 5, "shifts_whose_sign_they_disagree_on": 0, "other_shifts_within_0.1_eV_of_zero_in_one_or_more": 2, "their_mean_span": "0.10 eV, or 11% of the shifts' mean size"}, "clean_face's_top_atoms'_binding_energies_in_r²SCAN_eV": ["Si bonded to F and 3 O, 1.6 Å deep: 109.78", "O bonded to 2 Si, 2.7 Å deep: 538.83", "Si bonded to 2 F and 2 O, 1.5 Å deep: 110.30", "Si bonded to 4 O, 2.1 Å deep: 109.64"], "structure": {"about": "In Å, with z along the outward normal. The atoms with lines are numbered, and the rest of the species and the slab's nearest atoms follow.", "cell_ang": [[12.048, 0.0, 0.0], [-0.184, 12.041, 0.0], [0.0, 0.0, 25.0]], "atoms": ["Mo1 0.00 0.00 0.00", "N2 -1.01 2.23 -0.02", "C3 -1.56 -1.20 2.24", "N4 1.86 0.48 0.37", "Si5 -0.72 2.53 -1.71", "O6 -1.95 -0.52 -0.71", "O7 -0.22 1.07 -2.33", "C 2.72 -0.33 1.23", "C 2.66 1.44 -0.35", "H 3.22 0.30 1.98", "H 3.52 -0.81 0.65", "H 2.14 -1.10 1.73", "H 2.04 2.08 -0.96", "H 3.38 0.94 -1.01", "H 3.26 2.08 0.33", "C -0.26 -2.92 -0.67", "N 0.57 -1.73 -0.71", "C 1.83 -2.03 -1.37", "H -1.18 -2.74 -0.12", "H 0.28 -3.75 -0.19", "H -0.53 -3.26 -1.68", "H 1.66 -2.48 -2.36", "H 2.43 -1.13 -1.51", "H 2.42 -2.75 -0.78", "C -0.23 3.09 0.90", "C -2.42 2.26 0.44", "H -0.41 2.73 1.92", "H 0.84 3.02 0.69", "H -0.54 4.13 0.83", "H -2.49 1.71 1.38", "H -3.09 1.80 -0.28", "H -2.74 3.30 0.60", "N -0.51 -0.27 1.84", "C 0.09 0.34 3.01", "H -2.14 -1.51 1.37", "H -2.25 -0.72 2.96", "H -1.14 -2.08 2.73", "H 0.92 0.99 2.73", "H 0.46 -0.43 3.70", "H -0.65 0.94 3.57", "Si -3.01 -0.50 -1.84", "O 0.39 3.69 -1.75", "O -1.96 3.15 -2.58", "Si -0.81 0.14 -3.57", "O -4.25 0.49 -1.47", "F -6.40 1.82 -1.35", "F -6.54 -0.64 -0.83", "O -0.41 1.02 -4.88", "O -0.18 -1.37 -3.82", "O -2.39 -0.02 -3.30", "F -3.74 -1.89 -2.11", "O -0.07 -4.10 -4.16", "O 2.75 4.74 -1.46", "Si 1.58 4.41 -2.53", "F -2.71 -5.09 -0.64", "O 2.13 3.33 -3.58", "Si -5.81 0.41 -1.73", "O -3.09 -4.24 -3.05", "Si -2.50 4.46 -3.39", "Si -0.61 -2.67 -4.74", "F 5.30 8.88 -0.26", "O 4.19 6.91 -1.47", "O -7.48 2.08 -3.89", "Si 5.37 8.00 -1.55"]}, "run_times": ["the ground state of a slab in VASP, in PBEsol and then r²SCAN and then HSE06, with its answer to a field (132 atoms): 1,280 s on 16 vCPUs (Intel Xeon).", "a core hole of a slab in VASP, in PBEsol and then r²SCAN and then HSE06, 7 runs (132 atoms): 714 to 1,180 s each on 16 vCPUs (AMD EPYC, Intel Xeon)."]}